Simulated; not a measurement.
{"formula": "InAsTe3", "space_group": "P2_1/m", "property": "optical response and colour of a metal", "method": {"name": "r²SCAN+rVV10", "program": "dft", "known_error": "In our tests on 21 metals, its reflectance near 633 nm missed the measured one by 4 percentage points in the median, but by 19 to 28 in copper, TiN and AuAl₂, and in an earlier test by 38 in VN."}, "notes": ["The spectrum is that of independent particles, without local fields or spin–orbit coupling. The free electrons' damping isn't calculated, but taken as 0.1 eV. The transitions between bands are smeared by 0.1 eV, and their lifetimes, which would smooth peaks and dips, are left out.", "A reflectance is a flat surface's at normal incidence, and the colour is that of its mirror reflection in daylight. They and ε are means over polarisations. The film is free-standing and has that mean ε, and the sunlight is AM1.5G. The sphere is far smaller than the wavelength, and a value for a range is a mean over photon energy.", "Local fields would change ε most for light polarised perpendicular to its layers."], "caution": "The crystal's structure or ground state is in some doubt; see the notes after the results.", "structure": {"cell": {"a": 7.062, "b": 4.164, "c": 10.231, "beta": 90.56}, "sites": [["In", "2e", 0.0865, 0.25, 0.3244], ["As", "2e", 0.4043, 0.25, 0.702], ["Te", "2e", 0.0835, 0.25, 0.8426], ["Te", "2e", 0.4331, 0.25, 0.1567], ["Te", "2e", 0.7457, 0.25, 0.4979]], "relaxed_in": "r²SCAN+rVV10", "starting_structure": "a calculated one from the Alexandria database"}, "values": {"unscreened_plasma_energy_of_free_electrons_eV": null, "polarisation_of_plasmon_and_onset": "none, as they are those of the mean ε", "lowest_plasmon_eV": null, "interband_onset_eV": null, "reflectance_percent": {"450 nm": 58, "550 nm": 55, "633 nm": 54, "650 nm": 54}, "permittivity_at_633_nm": {"ε1": 15, "ε2": 28}, "interband_ε2": {"0.5 eV": 2.0, "0.75 eV": 4.6, "1 eV": 8.7, "1.25 eV": 13, "1.5 eV": 20, "2 eV": 27, "3 eV": 25, "5 eV": 5.8}, "colour_CIELAB": {"L*": 79, "a*": 0, "b*": -3, "C*": 3}, "sunlight_absorbed_by_an_opaque_piece_percent": 47, "daylight_through_a_10_nm_film_percent": 15, "width_of_hyperbolic_range_eV": 0.0, "absorption_of_a_small_sphere_in_water_um2_per_um3": {"400 to 700 nm": 8.1, "700 to 1350 nm": 1.7}, "mean_interband_ε2_from_800_to_2500_nm": 9.6}, "ground_state": {"method": "r²SCAN+rVV10", "program": "dft", "energy_above_hull_meV_per_atom": 25, "magnetic_order": "none"}, "notes_on_the_results": {"notes": ["In this method it is a semimetal, whose few free carriers depend on how the Fermi level is smeared. Their plasma energy comes out about 0.4 eV (0.5 along b, 0.4 at 26° from a and 0.3 at 25° from c), which is too rough to count as a value, and the plasmon gets none either.", "Up to 8 eV, the mean ε₂ of the transitions between bands has local peaks of 29 at 2.5 eV and 6.4 at 5.6 eV. It is already over 1 at 0.3 eV, the lowest energy that is looked at, so no onset is given.", "At 633 nm, by axis, ε is 9.0 + 43i along b, 16 + 23i at 38° from a and 21 + 18i at 37° from c. Depending on the polarisation, the reflectance runs from 48 to 63%, a contrast of 15 points.", "Between 0.5 and 5 eV, a small sphere of it in water absorbs with its most prominent peak at 4.51 eV, where its cross-section for each volume is 102 μm² per μm³ and ε is −2.6 + 4.2i for the polarisation that absorbs most. The sphere's plasmon needs ε₁ near −3.5 and a small ε₂.", "From 2.39 eV to 3.04 eV, ε₁ is negative for one polarisation and positive for another, and that is the widest of several such stretches. But to count as hyperbolic it has to be larger in size than ε₂ in both, and no such range is 0.05 eV wide. Within that stretch it comes nearest at 2.84 eV, where ε is −2.7 + 27i at 16° from a and 2.7 + 29i at 16° from c.", "The remaining notes are on the crystal's structure and ground state.", "The ground state's bands, in r²SCAN+rVV10, touch or overlap only slightly, and that functional can close a real gap.", "Spin–orbit coupling takes the ground state's density of states at the Fermi level from 0.02 to 0.06 per eV per atom."]}, "run_times": {"this_property": ["r²SCAN+rVV10 single point with independent-particle optics (10 atoms, 120 k-points, 82 empty bands): 37 min on 4 vCPUs (AMD EPYC)."]}}